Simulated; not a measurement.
{"material": "amorphous SiO₂/largely crystalline HfO₂ with an oxide layer of 75% Ba and 25% Cs", "family": "dipole layers between amorphous silica and largely crystalline hafnia", "design": {"dopant": "Ba", "codopant": "Cs", "share": 25}, "added_cations_1e14_per_cm2": {"Ba": 5.44, "Cs": 1.81}, "method": "Learned potentials made this structure. NEP89 quenched the two films, and PET-MAD relaxed them, and then, with every mass set to 25 u, melted the middle of the stack at 5000 K, held it at 3200 K for 4.5 ps, cooled it to 1400 K in 9 ps and then to 100 K, and relaxed it. r²SCAN at 500 eV (PAW, Γ point, dipole correction) then relaxed it for up to 12 steps, towards 0.12 eV/Å. Atoms tagged 0 stayed where the potentials put them, and those tagged 2 moved as one body. The undoped stacks' and crystalline oxides' values were calculated beforehand in the DFT code, with the same PAW files. A threshold shift is the vacuum step of a blank, which is the same stack with a layer of HfO₂, less this stack's.", "check_against_measurements": "This method missed its check: for six elements, differences between mean shifts were 0.32 V off, where 0.25 was allowed and predicting no change gives 0.44. That supports a large change's direction, and not its size. The other quantities are unchecked. No measured shift was compared for Ba. No measured shift was compared for Cs.", "limits": "There is no silicon channel, gate metal or fixed charge, and the layer was put at the interface by hand. The potentials have no explicit long-range electrostatics. PET-MAD's energies favour large dipoles more than r²SCAN's do, so it probably exaggerates differences between layers. The slab's free faces can set its gap. The melt's height is fixed by an assumed volume for each oxide, which the added thickness mostly repeats.", "note": "This is one small glass. Its step scatters from glass to glass by 0.6 to 1.2 V, depending on the layer, so only the mean of many is a prediction. A state's shares are as the DFT code divides it among the atoms, and another division would give other shares.", "zero_of_the_shifts": "The blank only adds HfO₂ to HfO₂, which should shift nothing, yet its vacuum step lies 0.26 ± 0.05 V from that of the stack with no layer, for an unknown cause. So the zero of these shifts is unsure by about that much, and those from the blank were mostly more negative than the measured ones.", "threshold_shift_of_all_cells_V": {"mean": -1.542, "standard_error": 0.089, "cells": 127, "mean_from_the_stack_with_no_layer": -1.273}, "r2SCAN": {"vacuum_step_hafnia_less_silica_eV": 2.416, "slab_gap_eV": 1.96, "highest_filled_state_shares": {"O": 0.95, "Si": 0.0, "Hf": 0.05, "Ba": 0.0, "Cs": 0.0}, "lowest_empty_state_shares": {"O": 0.71, "Si": 0.27, "Hf": 0.0, "Ba": 0.01, "Cs": 0.01}, "threshold_shift_V": -4.245, "largest_force_left_eV_per_angstrom": 0.063, "dopants": {"Ba": {"effective_coordination_number": 4.53, "oxygen_bond_angstrom": 2.636, "share_of_its_oxygens_on_Si": 0.24, "share_of_its_oxygens_on_Hf": 0.84}, "Cs": {"effective_coordination_number": 5.75, "oxygen_bond_angstrom": 3.105, "share_of_its_oxygens_on_Si": 0.38, "share_of_its_oxygens_on_Hf": 0.69}}, "Si_O_Si_bridges": 45, "oxygens_on_one_Si": 5, "O_O_bonds": 0}, "structure_from_the_learned_potentials": {"cell_angstrom": [10.5, 10.5, 30.0], "elements": "O O Si O O Si O O O O Si Si O Si O O Si Si Si O Si O O O Si Si O O O O Si Si O O O O Si O O O O O Si O Si Si O Si O O O O Si O O O O O O O O Si O Si Si Si O O Si O O O O O Hf O O O O O O Hf Hf Hf Hf O Hf Hf O O O O O O O Hf O Hf O O O O O O Hf O Hf Hf O O Hf O Hf O O O O O Hf Hf Hf O O Hf O O O Hf O O O Hf Hf O O Hf O O O O Hf Hf O O Ba Cs O O Cs Ba O Ba O O O O Ba Ba Ba", "tags": "100111001101111001110010100101000110100000010100001100010110011111110101211221212111122111112222212112211222112221221111111122221112212212112222111111111111111", "positions_angstrom": [[6.947, 4.674, 13.77], [4.109, 6.675, 7.42], [1.584, 4.051, 7.943], [8.854, 0.916, 11.028], [7.038, 4.755, 11.148], [1.437, 5.426, 10.855], [2.352, 7.379, 5.667], [8.678, 5.124, 7.56], [4.191, 1.836, 10.22], [8.951, 3.254, 9.684], [1.629, 8.667, 6.387], [7.008, 3.765, 12.462], [9.612, 8.898, 11.659], [1.26, 9.498, 9.215], [3.793, 8.23, 12.387], [1.655, 8.47, 8.013], [7.398, 9.168, 8.476], [0.466, 7.93, 11.707], [1.357, 3.037, 12.597], [2.99, 2.881, 12.329], [3.836, 0.393, 6.245], [2.869, 3.189, 7.475], [4.297, 5.822, 13.376], [0.127, 3.354, 7.779], [4.059, 6.648, 12.05], [7.943, 5.652, 6.196], [7.91, 9.407, 5.376], [10.196, 9.828, 9.31], [6.96, 10.434, 7.556], [1.627, 8.835, 10.772], [5.672, 6.67, 7.84], [6.789, 10.482, 5.935], [5.194, 10.15, 5.695], [1.961, 0.442, 9.276], [2.67, 0.064, 12.662], [5.534, 3.272, 6.601], [9.134, 9.95, 10.514], [0.074, 8.82, 5.899], [6.182, 8.06, 8.535], [6.534, 6.389, 6.508], [7.602, 4.289, 5.324], [2.514, 9.981, 5.993], [3.943, 3.288, 6.246], [3.981, 9.799, 10.299], [9.007, 8.393, 6.102], [3.075, 9.481, 11.643], [3.984, 0.674, 7.85], [2.973, 6.073, 6.414], [8.116, 2.613, 7.227], [3.692, 1.853, 5.491], [1.069, 4.619, 12.206], [1.604, 4.487, 9.551], [9.042, 3.619, 8.074], [3.614, 4.779, 5.591], [7.008, 1.477, 5.291], [5.381, 6.72, 11.079], [8.846, 6.849, 5.549], [2.779, 6.283, 11.123], [8.45, 3.038, 12.308], [8.65, 8.45, 7.7], [5.913, 5.393, 8.808], [3.589, 0.611, 9.389], [0.402, 2.343, 11.435], [9.335, 2.469, 11.065], [4.301, 2.91, 11.417], [5.732, 5.297, 10.384], [0.264, 6.611, 10.765], [4.485, 4.318, 10.661], [7.038, 2.917, 6.061], [7.686, 9.456, 10.02], [1.665, 5.462, 7.165], [5.702, 2.741, 12.29], [0.496, 5.998, 24.703], [6.648, 5.798, 16.977], [6.442, 4.093, 18.179], [8.136, 7.739, 22.694], [5.416, 0.743, 22.889], [1.063, 8.035, 19.861], [8.18, 2.487, 24.649], [3.934, 9.434, 21.07], [0.49, 2.498, 24.708], [7.484, 7.715, 16.87], [3.056, 7.593, 20.483], [1.376, 9.034, 17.991], [5.509, 5.437, 15.218], [0.489, 9.5, 24.709], [6.888, 4.238, 24.276], [9.615, 7.796, 20.222], [9.24, 9.498, 21.016], [4.912, 0.614, 16.005], [8.447, 4.333, 18.586], [9.168, 2.586, 20.94], [8.136, 4.236, 22.69], [8.18, 9.484, 24.654], [5.415, 4.243, 22.886], [1.638, 7.749, 24.28], [0.166, 0.746, 22.892], [3.229, 0.89, 20.469], [2.886, 7.754, 22.693], [4.312, 4.3, 18.435], [4.62, 0.651, 18.987], [8.136, 0.735, 22.696], [5.415, 7.746, 22.888], [2.307, 2.708, 20.083], [6.585, 1.587, 16.301], [0.163, 7.748, 22.893], [4.3, 2.494, 23.175], [6.886, 7.739, 24.279], [2.329, 5.652, 19.676], [1.452, 7.081, 17.088], [1.636, 0.748, 24.283], [8.185, 5.983, 24.649], [9.551, 2.493, 23.177], [10.403, 10.107, 17.356], [5.739, 2.492, 24.703], [2.932, 9.5, 24.653], [3.705, 5.505, 16.009], [4.552, 2.396, 21.116], [3.751, 4.17, 20.384], [4.454, 9.802, 17.624], [2.488, 5.442, 17.705], [2.689, 9.706, 16.562], [4.281, 6.095, 21.091], [8.302, 4.309, 20.57], [2.887, 4.246, 22.69], [2.937, 5.998, 24.644], [2.934, 2.501, 24.652], [9.553, 5.992, 23.177], [1.48, 3.87, 17.228], [6.135, 7.3, 14.977], [8.62, 7.68, 18.534], [9.549, 9.495, 23.18], [6.885, 0.738, 24.28], [7.954, 1.1, 15.057], [5.743, 5.992, 24.7], [4.304, 5.995, 23.171], [9.39, 5.961, 21.029], [0.165, 4.243, 22.892], [1.912, 0.077, 19.221], [3.615, 8.181, 18.623], [1.641, 4.246, 24.278], [4.299, 9.496, 23.178], [5.738, 9.491, 24.707], [2.886, 0.752, 22.696], [3.039, 2.474, 15.774], [9.699, 4.616, 15.748], [6.363, 9.25, 17.39], [1.027, 2.618, 14.074], [5.989, 10.33, 13.236], [0.182, 2.037, 18.889], [0.788, 7.737, 13.211], [10.097, 10.356, 14.957], [8.727, 8.052, 15.402], [7.036, 2.114, 18.13], [6.336, 4.257, 20.169], [5.849, 3.44, 16.035], [7.034, 0.56, 20.418], [2.728, 7.709, 14.934], [8.001, 7.083, 13.281]]}, "structure_after_r2SCAN": {"cell_angstrom": [10.5, 10.5, 30.0], "elements": "O O Si O O Si O O O O Si Si O Si O O Si Si Si O Si O O O Si Si O O O O Si Si O O O O Si O O O O O Si O Si Si O Si O O O O Si O O O O O O O O Si O Si Si Si O O Si O O O O O Hf O O O O O O Hf Hf Hf Hf O Hf Hf O O O O O O O Hf O Hf O O O O O O Hf O Hf Hf O O Hf O Hf O O O O O Hf Hf Hf O O Hf O O O Hf O O O Hf Hf O O Hf O O O O Hf Hf O O Ba Cs O O Cs Ba O Ba O O O O Ba Ba Ba", "tags": "100111001101111001110010100101000110100000010100001100010110011111110101211221212111122111112222212112211222112221221111111122221112212212112222111111111111111", "positions_angstrom": [[6.936, 4.722, 13.746], [4.109, 6.675, 7.42], [1.584, 4.051, 7.943], [8.881, 0.925, 11.025], [7.035, 4.705, 11.119], [1.447, 5.405, 10.843], [2.352, 7.379, 5.667], [8.678, 5.124, 7.56], [4.247, 1.762, 10.229], [8.952, 3.246, 9.669], [1.629, 8.667, 6.387], [7.024, 3.767, 12.48], [9.612, 8.864, 11.598], [1.254, 9.506, 9.217], [3.774, 8.191, 12.34], [1.655, 8.47, 8.013], [7.398, 9.168, 8.476], [0.452, 7.886, 11.668], [1.387, 3.019, 12.598], [3.0, 2.845, 12.277], [3.836, 0.393, 6.245], [2.869, 3.189, 7.475], [4.225, 5.728, 13.296], [0.127, 3.354, 7.779], [4.029, 6.609, 12.013], [7.943, 5.652, 6.196], [7.91, 9.407, 5.376], [10.193, 9.854, 9.279], [6.96, 10.434, 7.556], [1.61, 8.798, 10.724], [5.672, 6.67, 7.84], [6.789, 10.482, 5.935], [5.194, 10.15, 5.695], [1.966, 0.444, 9.26], [2.682, 0.065, 12.527], [5.534, 3.272, 6.601], [9.145, 9.962, 10.505], [0.074, 8.82, 5.899], [6.182, 8.06, 8.535], [6.534, 6.389, 6.508], [7.602, 4.289, 5.324], [2.514, 9.981, 5.993], [3.943, 3.288, 6.246], [3.965, 9.704, 10.205], [9.007, 8.393, 6.102], [3.079, 9.429, 11.577], [3.984, 0.674, 7.85], [2.973, 6.073, 6.414], [8.116, 2.613, 7.227], [3.692, 1.853, 5.491], [1.119, 4.61, 12.201], [1.605, 4.458, 9.535], [9.042, 3.619, 8.074], [3.614, 4.779, 5.591], [7.008, 1.477, 5.291], [5.368, 6.677, 11.059], [8.846, 6.849, 5.549], [2.791, 6.271, 11.017], [8.48, 3.062, 12.307], [8.65, 8.45, 7.7], [5.913, 5.393, 8.808], [3.595, 0.576, 9.397], [0.423, 2.363, 11.405], [9.353, 2.484, 11.074], [4.334, 2.868, 11.417], [5.726, 5.252, 10.386], [0.258, 6.569, 10.719], [4.491, 4.245, 10.593], [7.038, 2.917, 6.061], [7.692, 9.49, 9.999], [1.665, 5.462, 7.165], [5.731, 2.724, 12.286], [0.424, 6.232, 24.614], [6.563, 5.953, 16.878], [6.369, 4.251, 18.124], [8.064, 7.973, 22.605], [5.344, 0.978, 22.8], [0.953, 8.255, 19.776], [8.108, 2.722, 24.56], [3.866, 9.664, 20.957], [0.418, 2.732, 24.619], [7.378, 7.874, 16.83], [2.958, 7.818, 20.434], [1.263, 9.241, 17.924], [5.413, 5.53, 15.172], [0.417, 9.735, 24.62], [6.816, 4.473, 24.187], [9.501, 8.032, 20.174], [9.162, 9.76, 20.904], [4.837, 0.736, 15.906], [8.355, 4.554, 18.498], [9.078, 2.819, 20.84], [8.064, 4.471, 22.602], [8.108, 9.718, 24.565], [5.343, 4.478, 22.797], [1.566, 7.983, 24.191], [0.094, 0.98, 22.803], [3.148, 1.118, 20.394], [2.814, 7.989, 22.604], [4.209, 4.514, 18.37], [4.516, 0.906, 18.851], [8.064, 0.97, 22.607], [5.343, 7.981, 22.799], [2.213, 2.92, 20.0], [6.486, 1.731, 16.228], [0.091, 7.983, 22.804], [4.228, 2.728, 23.086], [6.814, 7.973, 24.19], [2.222, 5.875, 19.631], [1.373, 7.298, 16.984], [1.564, 0.983, 24.194], [8.113, 6.217, 24.56], [9.479, 2.727, 23.088], [10.296, 10.314, 17.264], [5.667, 2.726, 24.614], [2.86, 9.734, 24.564], [3.632, 5.723, 15.953], [4.473, 2.612, 21.009], [3.648, 4.392, 20.34], [4.336, 9.978, 17.587], [2.428, 5.684, 17.68], [2.579, 9.935, 16.492], [4.208, 6.334, 20.989], [8.224, 4.543, 20.504], [2.815, 4.481, 22.601], [2.865, 6.233, 24.555], [2.862, 2.736, 24.563], [9.481, 6.227, 23.088], [1.373, 4.143, 17.216], [5.994, 7.403, 14.81], [8.525, 7.878, 18.449], [9.477, 9.73, 23.091], [6.813, 0.973, 24.191], [7.817, 1.258, 14.937], [5.671, 6.226, 24.611], [4.232, 6.23, 23.082], [9.314, 6.185, 20.936], [0.093, 4.478, 22.803], [1.854, 0.291, 19.104], [3.511, 8.346, 18.528], [1.569, 4.48, 24.189], [4.227, 9.73, 23.09], [5.666, 9.726, 24.618], [2.814, 0.987, 22.608], [2.934, 2.574, 16.001], [9.681, 5.064, 15.863], [6.23, 9.389, 17.278], [1.037, 2.582, 14.06], [5.913, 10.248, 13.353], [0.06, 2.241, 18.854], [0.824, 7.711, 13.154], [10.002, 10.55, 14.906], [8.604, 8.217, 15.334], [6.993, 2.283, 18.031], [6.264, 4.44, 20.083], [5.692, 3.56, 15.974], [6.954, 0.837, 20.381], [2.751, 7.919, 14.927], [7.938, 7.146, 13.285]]}, "run_times": ["melt and quench of 2 cells with the learned potential PET-MAD, 64 runs (159 atoms): 1,975 to 6,452 s each on 4 vCPUs (AMD EPYC, Intel Xeon).", "r²SCAN relaxation, 127 runs (159 atoms): 155 to 1,009 s each on 16 vCPUs (AMD EPYC, Intel Xeon).", "HSE06 single point, 4 runs (159 atoms): 439 to 896 s each on 16 vCPUs (AMD EPYC, Intel Xeon).", "r²SCAN relaxation (159 atoms): 468 s on 16 vCPUs (AMD EPYC)."]}